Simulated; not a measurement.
{"formula": "KCrP2Se5S2", "space_group": "C2", "property": "altermagnetism and spin splitting", "method": {"name": "r²SCAN+rVV10", "program": "dft", "known_error": "Its classing of a given order agreed with a second analysis for all 137 antiferromagnets in our tests, so it is as sure as the calculated order and structure."}, "notes": ["The remaining notes are on the crystal's structure and ground state.", "Without a U, the gap in r²SCAN+rVV10 of a compound with moments on an open d shell can be several times too narrow.", "r²SCAN+rVV10 can choose the wrong magnetic order, or give one to a crystal that really has none."], "values": {"is_altermagnet": false, "largest_spin_moment_within_a_sphere_μB": 2.77}, "structure": {"cell": {"a": 8.901, "b": 10.067, "c": 6.464, "beta": 94.41}, "sites": [["K", "2a", 0, 0, 0], ["Cr", "2b", 0, 0.3636, 0.5], ["P", "4c", 0.2035, 0.7138, 0.5795], ["Se", "2b", 0, 0.85, 0.5], ["Se", "4c", 0.1427, 0.5323, 0.7347], ["Se", "4c", 0.166, 0.3426, 0.2011], ["S", "4c", 0.1694, 0.1983, 0.6656]], "relaxed_in": "r²SCAN+rVV10", "starting_structure": "a calculated one from the Open Quantum Materials Database"}, "ground_state": {"method": "r²SCAN+rVV10", "program": "dft", "energy_above_hull_meV_per_atom": 8, "magnetic_order": "antiferromagnetic"}, "notes_on_the_results": {"notes": ["In the calculated order, spins are parallel out to 6.46 Å, and opposed in all of the Cr–Cr pairs at 6.72 Å and in none at 8.90 Å. The real crystal's pattern can be another.", "It isn't an altermagnet, since a translation takes one spin's atoms to the other's, which makes the two spins' bands the same at every k-point. None of the orders that were searched is one."]}}